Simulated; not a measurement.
{"formula": "RuSbTe", "space_group": "P2_1/c", "property": "surface energy and band edges", "of": {"face": "(0 0 1)", "termination": "Sb, with Te at 0.38 Å beneath it as cut"}, "method": {"name": "r²SCAN on a slab", "program": "dft"}, "notes": ["The cut breaks 4.6 Ru–Sb (2.70 Å), 4.6 Ru–Te (2.60 Å) and 2.3 Ru–Ru (3.13 Å) bonds per nm², besides 4.6 Sb–Te (3.48 Å) contacts, for the two new faces together.", "The slab is bare and stoichiometric. A learned potential (PET-OMat) chose its cut and starting positions, from which r²SCAN relaxed it.", "The values leave out spin–orbit coupling."], "caution": "Some of these results are doubtful; see the notes after them.", "values": {"surface_energy_J_per_m2": null, "ionisation_energy_eV": null, "electron_affinity_eV": null}, "structure": {"cell": {"a": 6.648, "b": 6.565, "c": 6.712, "beta": 113.97}, "sites": [["Ru", "4e", 0.2233, 0.0003, 0.2062], ["Sb", "4e", 0.3591, 0.1396, 0.618], ["Te", "4e", 0.1538, 0.635, 0.3201]], "relaxed_in": "r²SCAN", "starting_structure": "a calculated one from the Materials Project", "slab": {"atoms": 24, "thickness_A": 12.3, "surface_cell": {"a": 6.57, "b": 6.65, "gamma": 90.0}}}, "ground_state": {"method": "r²SCAN", "program": "dft", "energy_above_hull_meV_per_atom": 18, "magnetic_order": "none"}, "notes_on_the_results": {"notes": ["More than 3.5 Å below the face, neighbouring atoms move 0.6 Å against each other as the slab relaxes, so it may no longer be a piece of this crystal. So its figures are unreliable, and none is given as a value.", "The remaining notes are on the crystal's structure and ground state.", "The crystal lies 18 meV per atom above another structure of this formula, one from our own calculations in space group P2_1/c too but with its atoms arranged differently.", "Without spin–orbit coupling, a narrow gap in r²SCAN of a compound of Sb, Te, Hg or Tl can be too wide as well as too narrow."], "on_the_method": {"known_error": "None applies, since it gives no value."}}, "run_times": {"this_property": ["The learned potential PET-OMat, first guess at the structure, which DFT may not use (12 atoms): 12 s on 4 vCPUs (AMD EPYC).", "The learned potential PET-OMat, screening and relaxations of candidate slabs, 3 runs (at most 128 atoms): from 41 s (1 face) to 2.5 min (14 faces) on 16 vCPUs, summing to 4.4 min.", "r²SCAN relaxation in a fixed cell (24 atoms, 16 k-points, cell with vacuum, 7 steps): 4 s on one H100 GPU.", "r²SCAN relaxation in a fixed cell (24 atoms, 36 k-points, cell with vacuum, 6 steps): 2.9 min on 4 vCPUs (Intel Xeon 6975P-C).", "r²SCAN relaxation in a fixed cell (36 atoms, 36 k-points, cell with vacuum, 6 steps): 59 s on 16 vCPUs (AMD EPYC).", "r²SCAN single point, 2 runs (81 k-points, cell with vacuum): 36 s (36 atoms) and 48 s (24 atoms) on 16 vCPUs.", "r²SCAN single point (12 atoms, 891 k-points): 3 s on one H100 GPU.", "r²SCAN single point, 2 runs (12 atoms): 17 s (150 k-points) and 66 s (891 k-points) on 4 vCPUs.", "HSE06 single point with band energies (12 atoms, 64 k-points, bands at 4 k-points): 46 s on 16 vCPUs (AMD EPYC).", "HSE06 single point (12 atoms, 64 k-points): 2.1 min on 16 vCPUs (AMD EPYC).", "r²SCAN single point with band energies (12 atoms, 64 k-points, bands at 1 k-point): 16 s on 4 vCPUs (AMD EPYC).", "r²SCAN single point with band energies (36 atoms, 25 k-points, bands at 20 k-points, cell with vacuum): 69 s on 16 vCPUs (AMD EPYC).", "r²SCAN single point, 2 runs (24 atoms, cell with vacuum): 24 s (12 k-points) and 26 s (9 k-points) on 4 vCPUs (AMD EPYC).", "r²SCAN single point, 3 runs (cell with vacuum): from 18 s (24 atoms, 25 k-points) to 59 s (24 atoms, 81 k-points) on 16 vCPUs (AMD EPYC), summing to 1.9 min.", "HSE06 single point, 2 runs (24 atoms, cell with vacuum): 58 s (9 k-points) and 68 s (12 k-points) on 16 vCPUs (AMD EPYC).", "r²SCAN relaxation in a fixed cell, 4 runs (cell with vacuum): from 25 s (24 atoms, 16 k-points, 6 steps) to 83 s (24 atoms, 16 k-points, 15 steps) on 16 vCPUs (AMD EPYC), summing to 3.1 min.", "r²SCAN single point with band energies (12 atoms, 72 k-points, bands at 1 k-point): 13 s on 4 vCPUs (Intel Xeon 6975P-C).", "Together these used 5.2 vCPU-hours and 8 s of an H100.", "These runs were for 3 cuts of its faces together."]}}